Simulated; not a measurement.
{"formula": "Hf3VFe4", "space_group": "P4/mmm", "property": "orbital make-up of the electronic states", "method": {"name": "r²SCAN, with Löwdin's projections of the states", "program": "our DFT code", "known_error": "In our tests on 61 crystals, our DFT code and VASP agreed within 0.05 eV on a centre and 1 point on a share nine times in ten, but another choice of orbitals often changes a share by 10 to 60% of itself, and typically moves a centre by 0.1 eV, or by 0.3 for an early metal's d and 0.7 for a metal's p."}, "notes": ["Our DFT code projects the states on free atoms' orbitals, made orthogonal by Löwdin's method, and our own script averages over energy, so counts and shares are approximate.", "A shell's centre is the mean energy of the middle 80% of its filled states, over all its element's atoms, and its marks are the means around their 10% and 90% points. Its count includes its share of the bonds, so a formally empty shell has one too.", "Energies are from the Fermi level, and states are counted down to −12 eV, or −17 for Hf 5d and V 3d. A shell may have gaps between its marks, so its centre is a mean and needn't be a level. Weight in a distant band can pull a mark far out, and the centre too.", "Densities of states are of both spins, and are converged to about 5%, except beside narrow peaks and in dips. Those at the Fermi level are averaged over about 0.1 eV, so beside a steep edge they take in its tail.", "The rest of the states lies in shells that aren't named, such as most elements' outer s, or in no orbital, as between the atoms. Most metals' empty p shells aren't projected on, so their neighbours' counts and shares take in part of that weight.", "These states are calculated without spin–orbit coupling, which would split Hf 5d.", "The remaining notes are on the crystal's structure and ground state.", "r²SCAN puts the magnetic metals Cr, Fe and Co too low in energy beside many of their compounds, so one that has been made can seem unstable, most of all where that element is among its competing phases.", "r²SCAN can give a metal moments that are too large, or that the real one lacks, and can choose the wrong order."], "structure": {"cell": {"a": 3.096, "c": 12.54}, "sites": [["Hf", "1a", 0, 0, 0], ["Hf", "2g", 0, 0, 0.2521], ["V", "1b", 0, 0, 0.5], ["Fe", "2h", 0.5, 0.5, 0.1276], ["Fe", "2h", 0.5, 0.5, 0.39]], "relaxed_in": "r²SCAN", "starting_structure": "a guess, made by putting other elements into a known structure and scaling its cell"}, "values": {"filled_shells": {"Hf 5d": {"electrons_per_atom": 3.2, "centre_eV": -2.39, "lower_mark_eV": -4.2, "upper_mark_eV": -0.8}, "V 3d": {"electrons_per_atom": 3.9, "centre_eV": -2.21, "lower_mark_eV": -3.9, "upper_mark_eV": -0.7}, "Fe 3d": {"electrons_per_atom": 6.8, "centre_eV": -2.06, "lower_mark_eV": -3.7, "upper_mark_eV": -0.7}}, "states_at_the_fermi_level_per_eV_per_atom": 0.58, "mean_states_per_eV_per_atom_in_ranges_from_the_fermi_level": {"−1.5 to 0 eV": 1.22, "−0.3 to 0 eV": 0.6, "0 to 0.3 eV": 0.65, "0 to 1.5 eV": 0.84}, "shares_at_the_fermi_level_percent": {"Fe 3d": 53, "Hf 5d": 19, "V 3d": 10, "the rest": 18}, "states_at_the_fermi_level_per_eV_per_atom_of_its_element": {"Hf 5d": 0.3, "V 3d": 0.46, "Fe 3d": 0.61}}, "ground_state": {"method": "r²SCAN", "program": "our DFT code", "energy_above_hull_meV_per_atom": 121, "magnetic_order": "ferrimagnetic"}, "notes_on_the_results": {"notes": ["Within 1.5 eV of the Fermi level the density of states, per eV and atom and averaged over about 0.1 eV, is highest (1.87) at the lower end of that range. Within 1.5 eV of the Fermi level it is lowest (0.55) at +0.50 eV."]}, "run_times": {"this_property": ["Our DFT code, r²SCAN single point with density of states, 2 runs (8 atoms, 2,646-point k-mesh for the density of states, spin-polarised): 47 s (363 k-points) and 89 s (1,445 k-points) on 16 vCPUs (AMD EPYC)."]}}